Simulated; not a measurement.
{"formula": "CaCr2P2", "space_group": "I4/mmm", "property": "relaxed structure and formation energy", "method": {"name": "r²SCAN", "program": "dft", "known_error": "On magnetic metals in our tests, it missed measured formation enthalpies by 0.08 eV per atom and volumes by 2% on average. Its competing phases and elements may have used any of our builds. Put on one zero, their energies agreed within 0.13 meV per atom in nine of ten, but about one magnetic run in fifty ended in another state."}, "notes": ["A learned potential took the relaxation's first steps, and DFT finished it. No distortion of lower symmetry was looked for, except any that an order of spins or orbitals brings, so the crystal may be unstable against one.", "The hull is built from a list of measured and predicted phases of these elements, in the same method. Most of those were relaxed by a learned potential and then loosely by DFT, which in a few left the potential's cell as it was.", "In our tests the cohesive energies of 22 transition metals missed by 0.4 eV per atom on average, and a compound carries its elements' errors in proportion.", "The states at the Fermi level are averaged over about 0.1 eV.", "Our list of phases has no other structure of this formula, so none was compared.", "r²SCAN puts the magnetic metals Cr, Fe and Co too low in energy beside many of their compounds, so one that has been made can seem unstable, most of all where that element is among its competing phases. In our tests, the formation energies of CoSb, Co₂P, Zr₂Co, HfCo₂, FeGe, FeSi and Cr₃Si lay about 0.1 to 0.2 eV per atom above measured ones, but those of Pt's alloys with Cr or Fe (CrPt₃, FePt, FePt₃ and Fe₃Pt) lay about as far below.", "r²SCAN can give a metal moments that are too large, or that the real one lacks, and can choose the wrong order.", "r²SCAN's large moments on Cr made several metals' volumes over 5% too large in our tests."], "structure": {"cell": {"a": 3.897, "c": 11.399}, "sites": [["Ca", "2a", 0, 0, 0], ["Cr", "4d", 0, 0.5, 0.25], ["P", "4e", 0, 0, 0.3692]], "relaxed_in": "r²SCAN", "before_relaxation": {"source": "a calculated one, made by putting other elements into a structure from the Materials Project or the Crystallography Open Database and relaxing it with the learned potential PET-OMat", "space_group": "I4/mmm", "cell": {"a": 3.904, "c": 10.585}, "sites": [["Ca", "2a", 0, 0, 0], ["Cr", "4d", 0, 0.5, 0.25], ["P", "4e", 0, 0, 0.3685]]}}, "values": {"formation_energy_eV_per_atom": -0.774, "energy_above_hull_meV_per_atom": 0, "cohesive_energy_eV_per_atom": 3.94, "band_gap_eV": 0.0, "states_at_fermi_level_per_eV_per_atom": 0.43, "unenhanced_sommerfeld_coefficient_mJ_per_K2_per_mol_of_atoms": 1.02, "density_g_per_cm3": 3.95, "volume_Å3_per_atom": 17.31, "magnetic_order": "antiferromagnetic", "kind_of_order_is_decided_in_this_method": true, "net_moment_μB_per_formula_unit": 0.0, "dimensions_of_bonding": 3, "is_polar": false, "nearest_neighbours_Å": {"Cr–P": 2.38, "Ca–P": 3.13}, "neighbours": {"Ca": "8 P at 3.13 Å [distorted CaP₈ cube]", "Cr": "4 P at 2.38 Å and 4 Cr at 2.76 Å [CrP₄ tetrahedron]", "P": "4 Cr at 2.38 Å and 4 Ca at 3.13 Å"}, "shortest_distances_of_other_pairs_Å": {"Ca–Cr": 3.45, "Ca–Ca": 3.9}, "lowest_mixture_of_other_formulas": [{"formula": "Ca4P3", "space_group": "Pbam", "share_of_atoms": 0.35, "formation_energy_eV_per_atom": -1.341, "structure_is_by_analogy": true}, {"formula": "Cr4P3", "space_group": "C2/m", "share_of_atoms": 0.35, "formation_energy_eV_per_atom": -0.501, "structure_is_by_analogy": true}, {"formula": "Cr2P", "space_group": "P-62m", "share_of_atoms": 0.3, "formation_energy_eV_per_atom": -0.406, "structure_is_from": "the Materials Project"}], "energy_above_that_mixture_meV_per_atom": -8}, "notes_on_the_results": {"notes": ["Through its 8 P, Ca shares faces with 4 Ca, edges with 4 Ca and 8 Cr, and corners with 16 Cr. Through its 4 P, Cr shares edges with 4 Ca and 4 Cr, and corners with 8 Ca and 4 Cr (Cr–P–Cr 110°).", "The formation energy is relative to fcc Ca, antiferromagnetic bcc Cr and black P (measured enthalpies usually start from red P or else from white P, which lies higher).", "The relaxed crystal is itself among the listed phases, one from our own calculations."]}, "run_times": {"relaxation_and_ground_state": ["The learned potential PET-OMat, first guess at the structure, which DFT may not use (5 atoms): 9 s on 4 vCPUs (AMD EPYC).", "r²SCAN single point, 17 runs: from 6 s (5 atoms, 512 k-points, light settings) to 15 s (10 atoms, 256 k-points, spin-polarised, light settings) on 4 vCPUs (AMD EPYC), summing to 3.0 min.", "r²SCAN single point, 6 runs (spin-polarised): from 7 s (10 atoms, 288 k-points, light settings) to 20 s (20 atoms, 128 k-points, light settings) on 16 vCPUs (AMD EPYC), summing to 75 s.", "r²SCAN relaxation, 2 runs (5 atoms, 512 k-points, spin-polarised): 17 s (6 steps) and 27 s (7 steps) on 4 vCPUs (AMD EPYC).", "r²SCAN relaxation, 5 runs (spin-polarised): from 8 s (5 atoms, 512 k-points, 6 steps) to 53 s (20 atoms, 128 k-points, 9 steps) on 16 vCPUs (AMD EPYC), summing to 99 s.", "r²SCAN single point with band energies (10 atoms, 784 k-points, bands at 126 k-points, spin-polarised): 16 s on 16 vCPUs (AMD EPYC).", "Together these used 66 vCPU-minutes."]}}